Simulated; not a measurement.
{"material": "amorphous SiO₂/largely crystalline HfO₂ with an oxide layer of 75% Ta and 25% Ga", "family": "dipole layers between amorphous silica and largely crystalline hafnia", "design": {"dopant": "Ga", "codopant": "Ta", "share": 75}, "added_cations_1e14_per_cm2": {"Ga": 1.81, "Ta": 5.44}, "method": "Learned potentials made this structure. NEP89 quenched the two films, and PET-MAD relaxed them, and then, with every mass set to 25 u, melted the middle of the stack at 5000 K, held it at 3200 K for 4.5 ps, cooled it to 1400 K in 9 ps and then to 100 K, and relaxed it. r²SCAN at 500 eV (PAW, Γ point, dipole correction) then relaxed it for up to 12 steps, towards 0.12 eV/Å. Atoms tagged 0 stayed where the potentials put them, and those tagged 2 moved as one body. The undoped stacks' and crystalline oxides' values were calculated beforehand in the DFT code, with the same PAW files. A threshold shift is the vacuum step of a blank, which is the same stack with a layer of HfO₂, less this stack's.", "check_against_measurements": "This method missed its check: for six elements, differences between mean shifts were 0.32 V off, where 0.25 was allowed and predicting no change gives 0.44. That supports a large change's direction, and not its size. The other quantities are unchecked. No measured shift was compared for Ga.", "limits": "There is no silicon channel, gate metal or fixed charge, and the layer was put at the interface by hand. The potentials have no explicit long-range electrostatics. PET-MAD's energies favour large dipoles more than r²SCAN's do, so it probably exaggerates differences between layers. The slab's free faces can set its gap. The melt's height is fixed by an assumed volume for each oxide, which the added thickness mostly repeats.", "note": "This is one small glass. Its step scatters from glass to glass by 0.6 to 1.2 V, depending on the layer, so only the mean of many is a prediction. A state's shares are as the DFT code divides it among the atoms, and another division would give other shares.", "zero_of_the_shifts": "The blank only adds HfO₂ to HfO₂, which should shift nothing, yet its vacuum step lies 0.26 ± 0.05 V from that of the stack with no layer, for an unknown cause. So the zero of these shifts is unsure by about that much, and those from the blank were mostly more negative than the measured ones. This layer's mean shift is negative from the blank and positive from the stack with no layer, so the calculation doesn't show which way it moves a threshold.", "threshold_shift_of_all_cells_V": {"mean": -0.124, "standard_error": 0.075, "cells": 127, "mean_from_the_stack_with_no_layer": 0.145}, "r2SCAN": {"vacuum_step_hafnia_less_silica_eV": -0.982, "slab_gap_eV": 3.794, "highest_filled_state_shares": {"O": 0.95, "Si": 0.0, "Hf": 0.05, "Ga": 0.0, "Ta": 0.0}, "lowest_empty_state_shares": {"O": 0.32, "Si": 0.01, "Hf": 0.09, "Ga": 0.01, "Ta": 0.58}, "threshold_shift_V": -0.695, "largest_force_left_eV_per_angstrom": 0.383, "dopants": {"Ga": {"effective_coordination_number": 3.49, "oxygen_bond_angstrom": 1.819, "share_of_its_oxygens_on_Si": 0.43, "share_of_its_oxygens_on_Hf": 0.29}, "Ta": {"effective_coordination_number": 4.68, "oxygen_bond_angstrom": 1.921, "share_of_its_oxygens_on_Si": 0.3, "share_of_its_oxygens_on_Hf": 0.39}}, "Si_O_Si_bridges": 43, "oxygens_on_one_Si": 11, "O_O_bonds": 0}, "structure_from_the_learned_potentials": {"cell_angstrom": [10.5, 10.5, 30.0], "elements": "O O O O Si O O Si Si Si O O Si O O O O Si Si O O O O O Si Si O Si O O O O O Si Si Si O Si Si Si Si O O O O O O Si O O O O O O O O O O Si Si Si O O Si O O Si O O O Si O O O Hf O O Hf O O O Hf O O Hf O Hf Hf O O O O Hf Hf Hf O O O Hf Hf O O O O O O O Hf Hf Hf Hf O O Hf Hf O O O O Hf O O Hf Hf O Hf O Hf O O O Hf O O O O O O Hf O O O O O O Ga O Ta O O O O O Ta Ta O O O O Ta O Ta O O O Ta O Ga O O", "tags": "01001011111001110110111010011010100000000111001001101010000100000110111021211212122221222112111221122222221111111222111112112112121212122222121111111111111111111111111111", "positions_angstrom": [[6.782, 2.084, 7.713], [0.078, 7.004, 10.209], [2.41, 1.189, 8.51], [6.141, 0.869, 5.473], [7.094, 7.865, 17.449], [6.708, 7.78, 6.741], [5.636, 7.552, 12.084], [0.213, 0.95, 11.503], [10.217, 5.402, 10.001], [5.845, 8.867, 13.01], [2.418, 3.506, 12.475], [4.824, 8.987, 5.594], [7.979, 6.825, 7.16], [4.807, 2.236, 12.173], [4.638, 6.168, 10.123], [7.954, 6.911, 18.614], [10.348, 5.186, 8.395], [2.571, 0.369, 9.881], [8.954, 7.314, 10.058], [9.706, 1.882, 8.115], [1.625, 1.263, 10.825], [4.609, 4.975, 12.39], [8.607, 5.713, 10.354], [5.014, 4.557, 7.91], [5.234, 0.908, 11.328], [10.426, 5.354, 6.779], [1.465, 5.712, 6.328], [0.8, 3.627, 12.455], [2.128, 9.353, 9.549], [2.702, 5.34, 8.605], [0.373, 4.375, 11.063], [10.083, 3.88, 6.223], [0.071, 2.159, 12.564], [9.359, 0.531, 8.95], [7.016, 2.098, 6.1], [4.957, 0.007, 6.201], [5.346, 5.989, 5.651], [6.513, 0.741, 8.57], [1.21, 9.049, 8.233], [5.143, 7.518, 6.261], [9.977, 2.309, 6.569], [8.673, 8.412, 11.256], [0.158, 7.551, 12.936], [3.998, 6.992, 19.076], [9.336, 6.486, 6.284], [7.905, 10.429, 8.588], [3.946, 0.208, 10.669], [2.366, 6.455, 7.478], [0.948, 1.643, 6.234], [5.95, 10.282, 12.244], [6.182, 1.24, 10.069], [7.331, 5.355, 7.349], [9.235, 9.636, 13.746], [8.602, 1.874, 5.76], [3.904, 3.649, 10.228], [1.222, 7.476, 8.024], [6.362, 3.542, 5.7], [3.753, 7.246, 7.124], [2.174, 0.802, 6.914], [4.46, 6.486, 11.719], [5.979, 4.816, 6.63], [10.334, 9.829, 8.509], [5.356, 10.391, 7.799], [4.13, 4.898, 9.226], [1.809, 9.721, 6.886], [3.039, 7.141, 12.152], [3.926, 3.58, 11.866], [3.577, 0.885, 6.094], [9.447, 0.969, 10.498], [4.595, 6.312, 14.857], [9.754, 8.798, 12.462], [8.545, 7.534, 8.479], [7.65, 5.524, 22.7], [9.4, 1.579, 20.832], [2.399, 6.643, 22.997], [0.754, 4.556, 19.011], [9.308, 2.595, 15.997], [9.401, 1.391, 22.998], [0.913, 9.582, 18.33], [7.648, 8.05, 22.508], [4.568, 4.595, 19.82], [4.149, 4.059, 24.097], [4.14, 2.803, 22.514], [5.899, 8.015, 24.46], [2.398, 1.394, 22.998], [8.169, 2.112, 18.443], [5.901, 6.642, 22.992], [4.148, 9.308, 24.095], [2.402, 5.209, 24.527], [6.25, 8.417, 18.778], [6.334, 9.008, 16.37], [0.646, 8.049, 22.511], [7.553, 8.385, 20.451], [4.42, 8.745, 20.213], [3.478, 2.402, 16.669], [5.902, 5.207, 24.521], [0.647, 2.8, 22.516], [3.269, 2.354, 18.631], [2.595, 5.463, 19.482], [5.9, 1.392, 22.997], [9.4, 2.764, 24.469], [2.396, 8.016, 24.466], [5.899, 10.456, 24.524], [2.4, 10.458, 24.525], [4.148, 0.277, 22.705], [7.648, 2.8, 22.513], [4.217, 10.273, 19.027], [0.645, 2.954, 20.389], [7.803, 2.798, 20.361], [4.08, 2.771, 20.442], [9.38, 5.518, 19.337], [1.66, 3.364, 16.246], [4.556, 8.956, 14.048], [0.649, 9.305, 24.096], [7.65, 9.304, 24.094], [9.4, 10.454, 24.525], [0.268, 4.33, 13.845], [2.397, 4.017, 20.831], [9.444, 4.088, 20.722], [2.379, 0.392, 19.036], [4.255, 4.53, 17.258], [7.65, 0.275, 22.707], [5.843, 5.949, 19.068], [9.658, 0.326, 18.344], [9.398, 8.013, 24.463], [0.623, 8.269, 20.243], [7.384, 4.56, 19.34], [7.651, 4.058, 24.093], [5.938, 2.036, 20.763], [9.398, 5.207, 24.523], [6.11, 6.823, 20.834], [0.65, 4.056, 24.1], [2.348, 9.307, 20.449], [5.898, 2.767, 24.465], [1.971, 6.733, 20.804], [0.65, 0.273, 22.706], [0.651, 5.522, 22.707], [2.398, 2.767, 24.47], [9.401, 6.641, 22.994], [4.141, 8.052, 22.511], [0.258, 7.04, 18.652], [4.148, 5.526, 22.706], [8.52, 8.078, 16.541], [6.079, 9.537, 21.004], [3.306, 8.528, 16.523], [1.861, 8.125, 13.028], [9.388, 6.922, 20.842], [7.307, 2.02, 16.65], [10.186, 10.246, 16.17], [2.369, 1.498, 20.846], [0.36, 9.884, 11.908], [2.52, 0.606, 16.732], [8.0, 0.131, 17.159], [1.48, 9.541, 16.011], [0.001, 3.918, 15.7], [9.253, 9.427, 19.79], [4.292, 3.316, 14.956], [7.051, 8.611, 14.038], [6.04, 6.633, 16.933], [8.123, 9.769, 15.285], [7.362, 0.947, 14.971], [5.218, 4.694, 15.713], [6.919, 3.897, 16.006], [5.502, 1.839, 16.954], [1.934, 9.526, 14.208], [4.804, 8.031, 15.666], [9.778, 5.332, 16.738], [10.107, 7.148, 16.923], [0.586, 1.663, 18.786], [0.911, 7.741, 15.892]]}, "structure_after_r2SCAN": {"cell_angstrom": [10.5, 10.5, 30.0], "elements": "O O O O Si O O Si Si Si O O Si O O O O Si Si O O O O O Si Si O Si O O O O O Si Si Si O Si Si Si Si O O O O O O Si O O O O O O O O O O Si Si Si O O Si O O Si O O O Si O O O Hf O O Hf O O O Hf O O Hf O Hf Hf O O O O Hf Hf Hf O O O Hf Hf O O O O O O O Hf Hf Hf Hf O O Hf Hf O O O O Hf O O Hf Hf O Hf O Hf O O O Hf O O O O O O Hf O O O O O O Ga O Ta O O O O O Ta Ta O O O O Ta O Ta O O O Ta O Ga O O", "tags": "01001011111001110110111010011010100000000111001001101010000100000110111021211212122221222112111221122222221111111222111112112112121212122222121111111111111111111111111111", "positions_angstrom": [[6.782, 2.084, 7.713], [0.053, 6.93, 10.258], [2.41, 1.189, 8.51], [6.141, 0.869, 5.473], [7.018, 7.722, 17.356], [6.708, 7.78, 6.741], [5.503, 7.526, 12.077], [0.236, 0.847, 11.512], [10.176, 5.334, 10.003], [5.847, 8.804, 13.009], [2.373, 3.461, 12.423], [4.824, 8.987, 5.594], [7.979, 6.825, 7.16], [4.774, 2.191, 12.144], [4.624, 6.158, 10.119], [7.844, 6.767, 18.532], [10.348, 5.186, 8.395], [2.604, 0.34, 9.867], [8.932, 7.256, 10.035], [9.706, 1.882, 8.115], [1.656, 1.172, 10.856], [4.545, 4.935, 12.371], [8.566, 5.66, 10.305], [5.014, 4.557, 7.91], [5.253, 0.861, 11.326], [10.426, 5.354, 6.779], [1.465, 5.712, 6.328], [0.756, 3.535, 12.436], [2.149, 9.329, 9.53], [2.702, 5.34, 8.605], [0.297, 4.256, 11.032], [10.083, 3.88, 6.223], [0.098, 2.039, 12.59], [9.359, 0.531, 8.95], [7.016, 2.098, 6.1], [4.957, 0.007, 6.201], [5.346, 5.989, 5.651], [6.513, 0.741, 8.57], [1.21, 9.049, 8.233], [5.143, 7.518, 6.261], [9.977, 2.309, 6.569], [8.569, 8.407, 11.119], [-0.131, 7.578, 12.992], [3.873, 6.801, 18.98], [9.336, 6.486, 6.284], [7.905, 10.429, 8.588], [3.989, 0.162, 10.618], [2.366, 6.455, 7.478], [0.948, 1.643, 6.234], [5.959, 10.223, 12.232], [6.202, 1.232, 10.074], [7.331, 5.355, 7.349], [8.884, 9.867, 13.374], [8.602, 1.874, 5.76], [3.889, 3.628, 10.199], [1.222, 7.476, 8.024], [6.362, 3.542, 5.7], [3.753, 7.246, 7.124], [2.174, 0.802, 6.914], [4.353, 6.448, 11.71], [5.979, 4.816, 6.63], [10.334, 9.829, 8.509], [5.356, 10.391, 7.799], [4.13, 4.898, 9.226], [1.809, 9.721, 6.886], [2.879, 7.029, 12.066], [3.889, 3.532, 11.836], [3.577, 0.885, 6.094], [9.479, 0.938, 10.5], [4.494, 6.223, 14.808], [9.557, 8.833, 12.373], [8.545, 7.534, 8.479], [7.491, 5.251, 22.593], [9.161, 1.309, 20.638], [2.239, 6.37, 22.89], [0.658, 4.388, 18.936], [9.175, 2.471, 15.942], [9.241, 1.118, 22.891], [0.565, 9.521, 18.217], [7.489, 7.777, 22.401], [4.465, 4.357, 19.719], [3.989, 3.786, 23.99], [3.981, 2.53, 22.407], [5.74, 7.742, 24.353], [2.239, 1.121, 22.891], [7.883, 1.916, 18.424], [5.742, 6.368, 22.885], [3.989, 9.035, 23.988], [2.242, 4.936, 24.42], [6.119, 8.254, 18.687], [6.31, 8.89, 16.312], [0.486, 7.776, 22.404], [7.39, 8.117, 20.378], [4.272, 8.59, 20.086], [3.338, 2.238, 16.562], [5.743, 4.934, 24.414], [0.488, 2.527, 22.409], [3.078, 2.204, 18.505], [2.502, 5.261, 19.396], [5.741, 1.119, 22.89], [9.24, 2.491, 24.362], [2.237, 7.743, 24.359], [5.74, 10.183, 24.416], [2.241, 10.185, 24.418], [3.989, 0.004, 22.598], [7.489, 2.527, 22.406], [4.062, 10.203, 19.013], [0.564, 2.816, 20.311], [7.595, 2.685, 20.292], [3.933, 2.519, 20.322], [9.258, 5.318, 19.211], [1.522, 3.203, 16.158], [4.59, 8.954, 14.06], [0.49, 9.032, 23.988], [7.49, 9.031, 23.987], [9.241, 10.181, 24.418], [0.181, 4.254, 13.793], [2.302, 3.814, 20.757], [9.312, 3.859, 20.598], [2.168, 0.208, 18.874], [4.144, 4.404, 17.185], [7.491, 0.002, 22.6], [5.691, 5.744, 18.94], [9.379, 0.294, 18.706], [9.239, 7.74, 24.356], [0.457, 8.052, 20.191], [7.265, 4.397, 19.219], [7.492, 3.785, 23.986], [5.788, 1.822, 20.674], [9.239, 4.934, 24.416], [5.975, 6.552, 20.723], [0.491, 3.783, 23.993], [2.167, 9.091, 20.255], [5.739, 2.494, 24.358], [1.842, 6.506, 20.718], [0.491, 0.0, 22.598], [0.492, 5.249, 22.6], [2.239, 2.494, 24.363], [9.242, 6.368, 22.886], [3.981, 7.779, 22.404], [0.128, 6.871, 18.591], [3.989, 5.253, 22.599], [8.449, 7.906, 16.431], [5.913, 9.287, 20.943], [3.263, 8.442, 16.503], [1.621, 8.024, 12.828], [9.235, 6.641, 20.754], [7.184, 1.84, 16.551], [10.122, 9.862, 15.549], [2.202, 1.288, 20.729], [0.351, 9.749, 11.847], [2.35, 0.446, 16.621], [8.189, 0.011, 17.053], [1.395, 9.326, 15.848], [-0.129, 3.788, 15.636], [9.115, 9.189, 19.951], [4.145, 3.211, 14.871], [7.077, 8.403, 13.968], [5.954, 6.493, 16.839], [8.164, 9.639, 15.173], [7.218, 0.754, 14.947], [5.093, 4.576, 15.631], [6.783, 3.724, 15.928], [5.371, 1.652, 16.843], [1.966, 9.286, 14.091], [4.744, 7.944, 15.624], [9.671, 5.181, 16.724], [10.022, 7.017, 16.855], [0.431, 1.545, 18.732], [0.951, 7.489, 15.915]]}, "run_times": ["melt and quench of 2 cells with the learned potential PET-MAD, 64 runs (170 atoms): 2,412 to 5,219 s each on 4 vCPUs (AMD EPYC, Intel Xeon).", "r²SCAN relaxation, 128 runs (170 atoms): 120 to 754 s each on 16 vCPUs (AMD EPYC, Intel Xeon).", "HSE06 single point, 4 runs (170 atoms): 473 to 785 s each on 16 vCPUs (AMD EPYC, Intel Xeon)."]}